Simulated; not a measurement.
{"formula": "GeO2", "space_group": "P4_2/mnm", "property": "vacancy", "of": {"defect": "Ge vacancy", "charge": 0}, "method": {"name": "r²SCAN supercell, relaxed in a fixed cell", "program": "dft", "known_error": "In 25 pure metals the vacancy's energy was 0.3 eV from the measured one on average and up to 1.1 eV off, and five vacancies other than O's in compounds with a gap were 0.2 to 1.1 eV too low; no alloy or metallic compound was checked, and of magnetic compounds only two oxides, whose O vacancies were 0.3 and 0.9 eV too high."}, "notes": ["Those differ slightly, which adds to the error of any difference between the runs, and can by itself fail a check.", "It is in a supercell of 96 atoms that repeats every 10.5 Å.", "In the compound the chemical potential of Ge is at most its element's, and wherever it is lower, the vacancy costs less by as much.", "Only the neutral defect was calculated, though in a crystal with a gap a charged one may cost less.", "The remaining notes are on the crystal's structure and ground state.", "The gap in r²SCAN is typically 20 to 30% too narrow, by our tests."], "caution": "Some of these results are doubtful; see the notes after them.", "structure": {"cell": {"a": 4.411, "c": 2.87}, "sites": [["Ge", "2a", 0, 0, 0], ["O", "4f", 0.306, 0.306, 0]], "relaxed_in": "r²SCAN", "starting_structure": "a measured one from the Crystallography Open Database"}, "values": {"formation_energy_with_its_atom_put_in_its_element_eV": 11.65, "element_as": "Ge (space group Fd-3m)", "change_of_net_moment_muB": 0.0}, "ground_state": {"method": "r²SCAN", "program": "dft", "energy_above_hull_meV_per_atom": 0, "magnetic_order": "none"}, "notes_on_the_results": {"notes": ["With no atom moved, it would take 13.86 eV in a run without spin, and perhaps far less with spin. In the unrelaxed cell, electrons or holes crowd the bands, for which our own rough estimate has taken 0.19 eV off. Without such corrections, relaxing gains 2.40 eV.", "Relaxing moves the nearest atoms: 6 O by between 1.06 Å inwards and 0.12 Å outwards. That counts only the distance from the site, and the whole move is up to 1.73 Å. The distances that shorten by 0.4 Å or more, to under 3.6 Å, are 1 O–O from 2.87 to 1.37 Å, 1 O–O from 2.68 to 1.54 Å, 1 Ge–O from 4.47 to 2.85 Å, 1 Ge–O from 3.45 to 2.90 Å, 1 Ge–O from 4.41 to 3.07 Å, 1 O–O from 3.75 to 2.44 Å and 2 more, which may include new bonds.", "The crystal's gap in r²SCAN is 2.51 eV, and the vacancy leaves no level deep in it, and no free electrons or holes. Its filled levels lie up to about 0.2 eV above the valence band.", "A learned potential (PET-OMat) gave DFT its first guess. It also pushed the atoms around this vacancy to look for other minima, and the lowest that it reached in that way led DFT to the form that counts. Such a search can miss a still lower one. Six further starting structures for DFT had a new bond or two between the vacancy's anions. Those gave no clearly lower form. Also relaxed: the same site from a starting structure with bonded anions, 0.58 eV higher (its largest move is O's 1.50 Å, its shortest new contact is O–O at 1.45 Å and its highest filled level lies about 0.3 eV above the valence band); the same site from a starting structure with bonded anions, 0.67 eV higher (its largest move is O's 0.85 Å and its shortest new contact is O–O at 1.20 Å); the same site from its first guess, 0.87 eV higher (its largest move is O's 0.07 Å)."]}, "run_times": {"this_property": ["The learned potential PET-OMat, relaxations of a supercell with a vacancy (95 atoms, 1 defect position): 63 s on 16 vCPUs (Intel Xeon).", "r²SCAN relaxation in a fixed cell, 20 runs (2×2×2 k-mesh): from 40 s (96 atoms, 5 steps) to 3.1 min (95 atoms, spin-polarised, 10 steps) on 16 vCPUs (AMD EPYC), summing to 31 min.", "r²SCAN single point, 23 runs (95 atoms): from 12 s (2×2×2 k-mesh) to 81 s (2×2×2 k-mesh, spin-polarised) on 16 vCPUs (AMD EPYC), summing to 19 min.", "r²SCAN single point, 2 runs (6 atoms): 6 s (128 k-points) and 8 s (432 k-points) on 4 vCPUs (AMD EPYC).", "r²SCAN single point, 2 runs (95 atoms, 2×2×2 k-mesh, spin-polarised): 2.2 to 3.7 min each on 16 vCPUs (AMD EPYC).", "Together these used 15 vCPU-hours.", "Its runs, timed or not, include those on the perfect crystal, but not any shared ones behind its element's energy."]}}